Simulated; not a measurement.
{"material": "Nb on CdTe(110)", "family": "semiconductors under one contact", "design": {"semiconductor": "CdTe", "face": "(110)", "contact": "Nb"}, "name": "Nb on CdTe(110)", "semiconductor": "CdTe", "semiconductor_face": "(110)", "contact": "Nb", "contact_structure": "bcc", "contact_space_group": "Im-3m", "spin": "none, so any magnetic order is left out", "terminating_element": null, "segregated_element": null, "method": "Periodic cells of alternating semiconductor and contact, each with two interfaces and its own orientation of the contact, which takes the strain. The learned potential PET-MAD chose each cell's endings and arrangement. Our DFT code then relaxed all but the semiconductor's middle in r²SCAN (PAW, 480 eV). A barrier joins r²SCAN's Fermi level to the bulk's HSE06 band edges through the electrostatic potential in that middle, with spin–orbit coupling in the valence edge. It and the interface energy are means of the cell's two interfaces. The interface energy is against the bulk semiconductor and the strained contact, whose strain energy is the learned potential's, at the chemical potentials given, which are in the middle of any range that is left free, and against the pure element for any added atoms. That with no reservoir has each cell at the potentials that favour it least, of those that the two crystals allow. A relaxation has settled once its forces are under 0.12 eV/Å and the next step promises under 0.03 eV, or once they are under 0.35 eV/Å and two steps have gained under 0.03 eV.", "check_against_measurements": {"summary": "The calculated electron barriers were compared with 84 published values, for cleanly laid metals and a few silicides on 16 semiconductors, and their difference between two semiconductors under one contact was 0.42 eV off (root mean square), or 0.38 eV without two partly finished cases. Diamond, SiC, GaN and ZnO were then set aside, as their barriers had been 0.6 to 1.2 eV off in separate checks of changing the contact, and on the other eleven it was 0.30 eV off, against 0.58 eV for predicting none, with barriers that were 0.16 eV too low on average, and nearly 0.4 eV on ZnS, ZnTe and CdTe. The difference between two contacts on one III–V crystal was worse than predicting none, and so was that between two nitrides or other such compounds on Si or Ge. On Ge, counting a later comparison, six of the seven contacts that were calculated under 0.35 eV measure 0.49 to 0.60. The ordered alloys, InAs, GaSb, AlSb, AlP, BP, BAs, BeTe, CdSe, the polar faces of CdS, compound contacts on any of these but Si and Ge, hole barriers, interface energies and the effect of changing the face are unchecked.", "properties": {"electron barrier": {"bar": "missed, with an error in a change of 0.42 eV, against a bar of 0.40 and 1.50 for predicting no change, once two partly finished cases are counted", "least_change_taken_as_resolved": "0.45 eV"}}, "failed": {"a barrier's change between two contacts on one III–V crystal": "an error in a change of 0.22 eV, against a bar of 0.40 and 0.17 for predicting no change", "a barrier's change between two nitrides or other such compounds on Si or Ge": "an error in a change of 0.36 eV, against a bar of 0.40 and 0.26 for predicting no change"}}, "notes": ["every interface is clean and at 0 K; the search lets the outer 3 to 4 Å of each crystal mix, which for a reactive metal can take up most or all of the contact, as that may be only 11 Å thick", "the search is short and can miss the lowest arrangement, and the barriers have no image lowering or band bending", "the k-mesh is shifted to leave out the zone's centre, so states at a band's very edge aren't sampled; a negative barrier means that the Fermi level lies in the band, and its size is rough", "VASP supplied the band edges' small steps from the k-mesh to the true extrema, and the spin–orbit shift"], "caution": "Some of these results are doubtful; see the notes after them.", "electron_barrier_eV": -0.18, "hole_barrier_eV": 1.42, "hse06_band_gap_eV": 1.24, "interface_energy_J_per_m2": 0.53, "interface_energy_with_no_reservoir_J_per_m2": 0.91, "values_are": "means over the cells", "cells_without_a_result": 0, "barrier_standard_error_eV": 0.12, "barrier_standard_error_is": "from the difference between a cell's two interfaces", "chemical_potentials_against_the_elements_eV": {"Cd": -0.57, "Te": -0.57, "Nb": 0.0}, "cells": [{"contact_face": "(110)", "contact_strains_percent": [-0.7, -0.7], "area_angstrom2": 60.9, "formula": "Cd22Nb48Te28", "electron_barrier_eV": -0.23, "hole_barrier_eV": 1.47, "interface_energy_J_per_m2": 0.44, "rough_electron_barriers_at_the_semiconductors_upper_and_lower_faces_from_the_field_in_its_middle_eV": [-0.44, -0.02], "k_mesh": [4, 4, 1], "largest_force_eV_per_angstrom": 0.031, "relaxation_settled": true, "thickest_mixed_layer_angstrom": 0.0, "contact_atoms": 48, "contact_atoms_over_3.6_angstrom_from_the_semiconductors": 32, "structure_from_the_learned_potential": {"lattice_angstrom": [[4.639, 6.561, 0.0], [-4.639, 6.561, 0.0], [-0.167, 4.271, 43.482]], "species": ["Nb", "Nb", "Nb", "Nb", "Nb", "Nb", "Nb", "Nb", "Nb", "Nb", "Nb", "Nb", "Nb", "Nb", "Nb", "Nb", "Te", "Te", "Te", "Te", "Cd", "Te", "Te", "Cd", "Cd", "Te", "Cd", "Te", "Cd", "Te", "Te", "Cd", "Cd", "Te", "Te", "Cd", "Cd", "Te", "Te", "Cd", "Cd", "Te", "Te", "Cd", "Cd", "Te", "Te", "Cd", "Cd", "Te", "Te", "Cd", "Cd", "Te", "Te", "Cd", "Cd", "Cd", "Cd", "Te", "Te", "Cd", "Te", "Te", "Te", "Te", "Nb", "Nb", "Nb", "Nb", "Nb", "Nb", "Nb", "Nb", "Nb", "Nb", "Nb", "Nb", "Nb", "Nb", "Nb", "Nb", "Nb", "Nb", "Nb", "Nb", "Nb", "Nb", "Nb", "Nb", "Nb", "Nb", "Nb", "Nb", "Nb", "Nb", "Nb", "Nb"], "cartesian_positions_angstrom": [[-0.745, 10.732, -19.178], [1.577, 5.886, -19.178], [-0.753, 7.529, -19.123], [-0.754, 4.199, -19.117], [-3.055, 5.868, -19.122], [1.578, 9.118, -19.066], [1.56, 2.566, -19.062], [-0.739, 0.965, -19.031], [-0.729, 5.893, -16.884], [3.921, 5.737, -16.94], [1.564, 4.283, -16.817], [-3.054, 4.177, -16.688], [-0.768, 9.151, -16.638], [-0.751, 2.615, -16.609], [1.591, 7.465, -16.659], [-3.093, 7.502, -16.608], [3.764, 7.144, -14.623], [-2.266, 5.795, -14.544], [-2.694, 9.413, -14.485], [0.977, 9.126, -14.418], [0.714, 5.805, -14.25], [-0.096, 11.641, -11.634], [0.062, 4.97, -11.593], [-2.443, 3.547, -11.468], [-2.257, 9.946, -11.314], [2.365, 8.263, -9.332], [4.601, 6.488, -9.236], [-2.335, 8.119, -9.236], [0.068, 6.629, -9.255], [-0.012, 11.454, -6.925], [0.011, 4.933, -6.983], [-2.332, 9.829, -6.944], [-2.309, 3.288, -6.946], [-2.32, 8.201, -4.639], [2.32, 8.201, -4.639], [-4.639, 6.561, -4.639], [0.0, 6.561, -4.639], [0.0, 11.481, -2.32], [0.0, 4.92, -2.32], [-2.32, 9.841, -2.32], [-2.32, 3.28, -2.32], [-2.32, 8.201, 0.0], [2.32, 8.201, 0.0], [-4.639, 6.561, 0.0], [0.0, 6.561, 0.0], [0.0, 11.481, 2.32], [0.0, 4.92, 2.32], [-2.32, 9.841, 2.32], [-2.32, 3.28, 2.32], [-2.32, 8.201, 4.639], [2.32, 8.201, 4.639], [-4.639, 6.561, 4.639], [0.0, 6.561, 4.639], [-0.006, 11.417, 6.923], [-0.002, 4.913, 6.966], [-2.344, 9.819, 6.997], [-2.305, 3.234, 6.95], [-0.058, 0.354, 8.755], [0.12, 6.937, 8.87], [2.375, 8.43, 9.38], [-2.324, 8.232, 9.454], [-2.478, 8.549, 12.326], [-2.524, 5.194, 12.515], [1.138, 4.926, 12.574], [0.498, 8.632, 12.584], [3.881, 7.252, 12.686], [1.432, 6.9, 14.655], [-0.917, 11.756, 14.667], [-3.242, 6.866, 14.737], [-0.86, 5.209, 14.738], [1.395, 10.179, 14.772], [1.417, 3.511, 14.928], [-0.948, 8.462, 14.959], [-0.939, 2.063, 15.034], [3.708, 6.828, 17.11], [1.416, 5.237, 17.142], [-3.242, 5.233, 17.145], [1.385, 8.491, 17.202], [-0.913, 10.159, 17.202], [-0.912, 6.827, 17.211], [-3.243, 8.461, 17.271], [-0.919, 3.62, 17.275], [-3.244, 6.844, 19.593], [1.406, 3.573, 19.604], [-0.913, 5.214, 19.587], [-0.921, 11.771, 19.558], [1.405, 6.849, 19.579], [-0.915, 8.491, 19.596], [-0.925, 1.921, 19.597], [1.398, 10.134, 19.581], [-3.233, 8.488, 21.987], [1.401, 5.212, 21.985], [-0.915, 6.851, 22.01], [3.72, 6.846, 21.982], [1.402, 8.486, 21.967], [-0.918, 10.128, 21.973], [-0.909, 3.58, 21.975], [-3.231, 5.214, 21.974]]}, "structure_relaxed_in_r2scan": {"lattice_angstrom": [[4.639, 6.561, 0.0], [-4.639, 6.561, 0.0], [-0.183, 4.265, 43.321]], "species": ["Nb", "Nb", "Nb", "Nb", "Nb", "Nb", "Nb", "Nb", "Nb", "Nb", "Nb", "Nb", "Nb", "Nb", "Nb", "Nb", "Te", "Te", "Te", "Te", "Cd", "Te", "Te", "Cd", "Cd", "Te", "Cd", "Te", "Cd", "Te", "Te", "Cd", "Cd", "Te", "Te", "Cd", "Cd", "Te", "Te", "Cd", "Cd", "Te", "Te", "Cd", "Cd", "Te", "Te", "Cd", "Cd", "Te", "Te", "Cd", "Cd", "Te", "Te", "Cd", "Cd", "Cd", "Cd", "Te", "Te", "Cd", "Te", "Te", "Te", "Te", "Nb", "Nb", "Nb", "Nb", "Nb", "Nb", "Nb", "Nb", "Nb", "Nb", "Nb", "Nb", "Nb", "Nb", "Nb", "Nb", "Nb", "Nb", "Nb", "Nb", "Nb", "Nb", "Nb", "Nb", "Nb", "Nb", "Nb", "Nb", "Nb", "Nb", "Nb", "Nb"], "cartesian_positions_angstrom": [[-0.743, 10.759, -19.109], [1.602, 5.883, -19.131], [-0.736, 7.523, -19.121], [-0.728, 4.23, -19.126], [-3.05, 5.867, -19.085], [1.582, 9.148, -19.072], [1.579, 2.569, -19.073], [-0.726, 0.953, -19.014], [-0.714, 5.939, -16.861], [3.928, 5.736, -16.854], [1.555, 4.317, -16.813], [-3.044, 4.166, -16.694], [-0.776, 9.134, -16.687], [-0.721, 2.668, -16.719], [1.604, 7.497, -16.7], [-3.075, 7.514, -16.676], [3.752, 7.326, -14.646], [-2.285, 5.799, -14.562], [-2.698, 9.424, -14.519], [0.887, 9.121, -14.424], [0.765, 5.814, -14.284], [-0.098, 11.641, -11.66], [0.055, 4.944, -11.592], [-2.439, 3.567, -11.446], [-2.257, 9.945, -11.332], [2.334, 8.239, -9.321], [4.578, 6.468, -9.266], [-2.343, 8.097, -9.24], [0.048, 6.576, -9.273], [-0.016, 11.458, -6.918], [0.009, 4.92, -6.958], [-2.329, 9.813, -6.98], [-2.319, 3.276, -6.975], [-2.32, 8.201, -4.639], [2.32, 8.201, -4.639], [-4.639, 6.561, -4.639], [0.0, 6.561, -4.639], [0.0, 11.481, -2.32], [0.0, 4.92, -2.32], [-2.32, 9.841, -2.32], [-2.32, 3.28, -2.32], [-2.32, 8.201, 0.0], [2.32, 8.201, 0.0], [-4.639, 6.561, 0.0], [0.0, 6.561, 0.0], [0.0, 11.481, 2.32], [0.0, 4.92, 2.32], [-2.32, 9.841, 2.32], [-2.32, 3.28, 2.32], [-2.32, 8.201, 4.639], [2.32, 8.201, 4.639], [-4.639, 6.561, 4.639], [0.0, 6.561, 4.639], [0.002, 11.421, 6.917], [0.002, 4.92, 6.96], [-2.341, 9.808, 7.022], [-2.298, 3.223, 6.983], [-0.048, 0.347, 8.787], [0.099, 6.949, 8.883], [2.376, 8.418, 9.403], [-2.326, 8.256, 9.444], [-2.53, 8.55, 12.416], [-2.445, 5.178, 12.551], [1.132, 4.922, 12.637], [0.506, 8.61, 12.629], [3.901, 7.064, 12.718], [1.424, 6.877, 14.752], [-0.94, 11.705, 14.807], [-3.254, 6.827, 14.8], [-0.852, 5.216, 14.809], [1.389, 10.183, 14.794], [1.43, 3.484, 14.957], [-0.96, 8.411, 14.972], [-0.939, 2.054, 14.964], [3.706, 6.84, 17.117], [1.413, 5.232, 17.184], [-3.232, 5.206, 17.172], [1.393, 8.49, 17.172], [-0.925, 10.13, 17.228], [-0.918, 6.836, 17.231], [-3.263, 8.463, 17.241], [-0.911, 3.594, 17.226], [-3.26, 6.852, 19.536], [1.4, 3.576, 19.562], [-0.91, 5.223, 19.516], [-0.914, 11.761, 19.519], [1.42, 6.84, 19.539], [-0.918, 8.498, 19.514], [-0.932, 1.929, 19.524], [1.402, 10.144, 19.503], [-3.244, 8.482, 21.915], [1.381, 5.22, 21.885], [-0.923, 6.863, 21.904], [3.713, 6.841, 21.915], [1.403, 8.486, 21.868], [-0.92, 10.124, 21.909], [-0.908, 3.574, 21.903], [-3.217, 5.212, 21.891]]}}, {"contact_face": "(110)", "contact_strains_percent": [-0.7, -0.7], "area_angstrom2": 91.3, "formula": "Cd30Nb70Te36", "electron_barrier_eV": -0.13, "hole_barrier_eV": 1.38, "interface_energy_J_per_m2": 0.63, "rough_electron_barriers_at_the_semiconductors_upper_and_lower_faces_from_the_field_in_its_middle_eV": [0.0, -0.27], "depth_of_the_deepest_atom_whose_bonding_differs_from_the_bulks_angstrom": 4.9, "k_mesh": [4, 2, 1], "largest_force_eV_per_angstrom": 0.071, "relaxation_settled": true, "thickest_mixed_layer_angstrom": 0.7, "contact_atoms": 70, "contact_atoms_over_3.6_angstrom_from_the_semiconductors": 41, "structure_from_the_learned_potential": {"lattice_angstrom": [[4.639, 6.561, 0.0], [-9.278, 6.561, 0.0], [1.092, 1.762, 38.433]], "species": ["Nb", "Nb", "Nb", "Nb", "Nb", "Nb", "Nb", "Nb", "Nb", "Nb", "Nb", "Nb", "Nb", "Nb", "Nb", "Nb", "Nb", "Nb", "Nb", "Nb", "Nb", "Nb", "Nb", "Nb", "Te", "Te", "Te", "Te", "Te", "Cd", "Cd", "Cd", "Cd", "Te", "Te", "Cd", "Te", "Cd", "Te", "Te", "Te", "Cd", "Cd", "Cd", "Te", "Te", "Te", "Cd", "Cd", "Cd", "Te", "Te", "Te", "Cd", "Cd", "Cd", "Te", "Te", "Te", "Cd", "Cd", "Cd", "Te", "Te", "Te", "Cd", "Cd", "Cd", "Te", "Te", "Te", "Cd", "Cd", "Cd", "Te", "Te", "Te", "Cd", "Cd", "Cd", "Te", "Cd", "Cd", "Cd", "Te", "Te", "Te", "Te", "Nb", "Nb", "Nb", "Nb", "Nb", "Nb", "Nb", "Nb", "Nb", "Te", "Nb", "Te", "Nb", "Nb", "Nb", "Nb", "Nb", "Nb", "Nb", "Nb", "Nb", "Nb", "Nb", "Nb", "Nb", "Nb", "Nb", "Nb", "Nb", "Nb", "Nb", "Nb", "Nb", "Nb", "Nb", "Nb", "Nb", "Nb", "Nb", "Nb", "Nb", "Nb", "Nb", "Nb", "Nb", "Nb", "Nb", "Nb"], "cartesian_positions_angstrom": [[-2.669, 6.065, -16.754], [2.691, 5.491, -16.725], [-5.001, 7.713, -16.694], [-3.505, 3.323, -16.726], [0.372, 7.128, -16.709], [-1.139, 1.666, -16.713], [-0.4, 4.392, -16.719], [1.917, 2.768, -16.649], [-1.895, 8.823, -16.644], [-4.215, 10.452, -16.62], [-8.047, 6.61, -16.592], [-5.785, 4.978, -16.566], [1.882, 7.648, -14.43], [-1.991, 3.812, -14.425], [-5.805, 9.933, -14.368], [-3.374, 8.265, -14.386], [4.228, 6.069, -14.358], [-4.13, 5.57, -14.372], [-1.146, 6.567, -14.33], [-6.432, 7.221, -14.254], [0.351, 2.196, -14.269], [1.06, 4.899, -14.269], [-0.325, 9.353, -14.23], [-2.662, 11.041, -14.031], [2.491, 5.975, -12.165], [-8.214, 6.726, -12.128], [-4.26, 9.581, -12.056], [-0.831, 4.735, -12.007], [-5.241, 4.817, -11.92], [-1.607, 8.115, -11.874], [-3.058, 2.542, -11.87], [1.97, 3.032, -11.812], [-4.807, 6.559, -9.377], [-6.883, 8.53, -9.202], [2.186, 8.256, -9.226], [0.047, 6.369, -9.152], [-2.301, 7.923, -9.163], [0.055, 0.374, -9.172], [-4.723, 4.956, -7.035], [-4.544, 11.594, -7.066], [-0.004, 4.795, -6.883], [-2.321, 9.806, -6.96], [-6.826, 9.986, -6.775], [-2.431, 3.321, -6.888], [-2.32, 8.201, -4.639], [-6.959, 8.201, -4.639], [-2.32, 1.64, -4.639], [-4.639, 6.561, -4.639], [-9.278, 6.561, -4.639], [0.0, 6.561, -4.639], [-4.639, 4.92, -2.32], [-4.639, 11.481, -2.32], [0.0, 4.92, -2.32], [-2.32, 9.841, -2.32], [-6.959, 9.841, -2.32], [-2.32, 3.28, -2.32], [-2.32, 8.201, 0.0], [-6.959, 8.201, 0.0], [-2.32, 1.64, 0.0], [-4.639, 6.561, 0.0], [-9.278, 6.561, 0.0], [0.0, 6.561, 0.0], [-4.639, 4.92, 2.32], [-4.639, 11.481, 2.32], [0.0, 4.92, 2.32], [-2.32, 9.841, 2.32], [-6.959, 9.841, 2.32], [-2.32, 3.28, 2.32], [-2.32, 8.201, 4.639], [-6.959, 8.201, 4.639], [-2.32, 1.64, 4.639], [-4.639, 6.561, 4.639], [-9.278, 6.561, 4.639], [0.0, 6.561, 4.639], [-4.484, 4.908, 7.0], [-4.572, 11.556, 6.961], [-0.09, 4.904, 6.92], [-2.156, 9.839, 6.937], [-6.921, 10.091, 6.739], [-2.293, 3.154, 6.941], [-3.198, 8.928, 9.329], [-3.704, 6.075, 9.507], [-0.964, 5.223, 9.619], [-4.722, 11.993, 9.758], [0.182, 7.913, 9.709], [-1.201, 2.048, 9.751], [-6.555, 6.765, 9.998], [1.919, 3.815, 10.048], [-1.762, 7.794, 11.79], [-3.06, 2.203, 11.95], [0.679, 6.168, 11.992], [-0.07, 3.411, 12.023], [-2.48, 5.054, 12.137], [-4.776, 6.654, 12.276], [-0.757, 0.693, 12.176], [-6.987, 8.421, 12.267], [-7.772, 5.594, 12.311], [-5.3, 3.897, 12.325], [3.044, 4.691, 12.397], [-4.141, 9.379, 12.496], [-0.087, 8.338, 14.409], [-0.877, 5.641, 14.402], [-3.155, 7.268, 14.535], [-1.618, 2.886, 14.495], [2.196, 6.759, 14.518], [-6.25, 6.16, 14.636], [1.411, 4.018, 14.567], [0.692, 1.262, 14.591], [-2.355, 9.974, 14.634], [-3.863, 4.545, 14.654], [-4.708, 11.652, 14.699], [-5.58, 8.876, 14.807], [-4.702, 6.701, 16.998], [-5.443, 3.972, 16.994], [-1.604, 7.822, 16.872], [-7.092, 8.342, 17.072], [-7.809, 5.595, 16.984], [-3.949, 9.43, 17.028], [-0.086, 3.454, 16.937], [-0.865, 0.725, 16.949], [2.989, 4.553, 16.997], [-2.342, 5.095, 16.967], [-3.153, 2.35, 16.915], [0.681, 6.194, 16.895], [-6.254, 6.173, 19.434], [-2.385, 10.005, 19.371], [-3.159, 7.27, 19.353], [0.716, 1.247, 19.373], [-4.708, 11.647, 19.375], [-5.476, 8.901, 19.42], [-1.607, 2.892, 19.342], [2.258, 6.723, 19.335], [1.48, 3.993, 19.372], [-3.941, 4.542, 19.385], [-0.057, 8.36, 19.324], [-0.84, 5.632, 19.304]]}, "structure_relaxed_in_r2scan": {"lattice_angstrom": [[4.639, 6.561, 0.0], [-9.278, 6.561, 0.0], [1.032, 1.784, 38.326]], "species": ["Nb", "Nb", "Nb", "Nb", "Nb", "Nb", "Nb", "Nb", "Nb", "Nb", "Nb", "Nb", "Nb", "Nb", "Nb", "Nb", "Nb", "Nb", "Nb", "Nb", "Nb", "Nb", "Nb", "Nb", "Te", "Te", "Te", "Te", "Te", "Cd", "Cd", "Cd", "Cd", "Te", "Te", "Cd", "Te", "Cd", "Te", "Te", "Te", "Cd", "Cd", "Cd", "Te", "Te", "Te", "Cd", "Cd", "Cd", "Te", "Te", "Te", "Cd", "Cd", "Cd", "Te", "Te", "Te", "Cd", "Cd", "Cd", "Te", "Te", "Te", "Cd", "Cd", "Cd", "Te", "Te", "Te", "Cd", "Cd", "Cd", "Te", "Te", "Te", "Cd", "Cd", "Cd", "Te", "Cd", "Cd", "Cd", "Te", "Te", "Te", "Te", "Nb", "Nb", "Nb", "Nb", "Nb", "Nb", "Nb", "Nb", "Nb", "Te", "Nb", "Te", "Nb", "Nb", "Nb", "Nb", "Nb", "Nb", "Nb", "Nb", "Nb", "Nb", "Nb", "Nb", "Nb", "Nb", "Nb", "Nb", "Nb", "Nb", "Nb", "Nb", "Nb", "Nb", "Nb", "Nb", "Nb", "Nb", "Nb", "Nb", "Nb", "Nb", "Nb", "Nb", "Nb", "Nb", "Nb", "Nb"], "cartesian_positions_angstrom": [[-2.667, 6.054, -16.739], [2.71, 5.495, -16.718], [-5.008, 7.683, -16.686], [-3.495, 3.33, -16.708], [0.384, 7.128, -16.688], [-1.146, 1.685, -16.684], [-0.374, 4.409, -16.707], [1.946, 2.773, -16.649], [-1.907, 8.784, -16.661], [-4.208, 10.428, -16.651], [-8.048, 6.594, -16.598], [-5.783, 4.953, -16.594], [1.844, 7.688, -14.419], [-1.994, 3.802, -14.411], [-5.848, 9.908, -14.387], [-3.338, 8.245, -14.376], [4.2, 6.037, -14.362], [-4.086, 5.585, -14.377], [-1.118, 6.576, -14.309], [-6.425, 7.2, -14.277], [0.341, 2.176, -14.306], [1.069, 4.881, -14.28], [-0.348, 9.366, -14.255], [-2.672, 11.022, -14.119], [2.449, 6.017, -12.174], [-8.22, 6.728, -12.165], [-4.279, 9.586, -12.102], [-0.818, 4.716, -11.985], [-5.235, 4.829, -11.931], [-1.567, 8.132, -11.868], [-3.115, 2.567, -11.871], [1.902, 3.032, -11.853], [-4.79, 6.531, -9.484], [-6.864, 8.501, -9.213], [2.187, 8.263, -9.203], [0.043, 6.389, -9.144], [-2.31, 7.926, -9.144], [0.06, 0.406, -9.187], [-4.719, 4.982, -7.034], [-4.544, 11.6, -7.059], [0.006, 4.791, -6.86], [-2.31, 9.813, -6.982], [-6.816, 9.96, -6.819], [-2.44, 3.333, -6.904], [-2.32, 8.201, -4.639], [-6.959, 8.201, -4.639], [-2.32, 1.64, -4.639], [-4.639, 6.561, -4.639], [-9.278, 6.561, -4.639], [0.0, 6.561, -4.639], [-4.639, 4.92, -2.32], [-4.639, 11.481, -2.32], [0.0, 4.92, -2.32], [-2.32, 9.841, -2.32], [-6.959, 9.841, -2.32], [-2.32, 3.28, -2.32], [-2.32, 8.201, 0.0], [-6.959, 8.201, 0.0], [-2.32, 1.64, 0.0], [-4.639, 6.561, 0.0], [-9.278, 6.561, 0.0], [0.0, 6.561, 0.0], [-4.639, 4.92, 2.32], [-4.639, 11.481, 2.32], [0.0, 4.92, 2.32], [-2.32, 9.841, 2.32], [-6.959, 9.841, 2.32], [-2.32, 3.28, 2.32], [-2.32, 8.201, 4.639], [-6.959, 8.201, 4.639], [-2.32, 1.64, 4.639], [-4.639, 6.561, 4.639], [-9.278, 6.561, 4.639], [0.0, 6.561, 4.639], [-4.499, 4.928, 7.008], [-4.552, 11.563, 6.951], [-0.076, 4.916, 6.904], [-2.152, 9.84, 6.944], [-6.913, 10.133, 6.718], [-2.296, 3.192, 6.956], [-3.175, 8.87, 9.304], [-3.695, 6.037, 9.586], [-0.939, 5.186, 9.677], [-4.64, 11.877, 9.815], [0.197, 7.917, 9.768], [-1.179, 2.03, 9.786], [-6.578, 6.765, 10.056], [1.89, 3.886, 10.094], [-1.758, 7.762, 11.814], [-3.04, 2.221, 11.997], [0.715, 6.157, 12.04], [-0.055, 3.411, 12.111], [-2.417, 5.074, 12.188], [-4.773, 6.649, 12.331], [-0.732, 0.663, 12.211], [-7.003, 8.433, 12.31], [-7.774, 5.585, 12.382], [-5.316, 3.898, 12.348], [3.1, 4.698, 12.407], [-4.094, 9.37, 12.489], [-0.081, 8.354, 14.43], [-0.867, 5.634, 14.458], [-3.147, 7.277, 14.543], [-1.614, 2.885, 14.517], [2.215, 6.745, 14.527], [-6.259, 6.188, 14.673], [1.401, 4.031, 14.619], [0.686, 1.273, 14.603], [-2.365, 9.994, 14.685], [-3.875, 4.547, 14.68], [-4.709, 11.659, 14.695], [-5.562, 8.902, 14.789], [-4.726, 6.691, 16.967], [-5.461, 3.968, 16.981], [-1.626, 7.819, 16.852], [-7.114, 8.382, 17.026], [-7.834, 5.615, 16.954], [-3.976, 9.432, 17.009], [-0.109, 3.461, 16.945], [-0.887, 0.752, 16.92], [2.987, 4.571, 16.962], [-2.357, 5.093, 16.932], [-3.178, 2.348, 16.88], [0.662, 6.195, 16.868], [-6.299, 6.196, 19.339], [-2.428, 10.015, 19.321], [-3.205, 7.27, 19.294], [0.702, 1.275, 19.332], [-4.749, 11.674, 19.334], [-5.503, 8.916, 19.328], [-1.63, 2.893, 19.301], [2.23, 6.738, 19.27], [1.458, 4.013, 19.318], [-4.002, 4.539, 19.309], [-0.096, 8.341, 19.264], [-0.905, 5.639, 19.26]]}}], "notes_on_the_results": {"notes": ["in cells 1 and 2 the two interfaces together are rich in the semiconductor's anions, as the search could choose among a face's endings and add atoms; a real contact with fewer to draw on could have another barrier", "at electron barriers under 0.12 eV the Fermi level is inside r²SCAN's own conduction band, whose electrons may hold the barrier up", "the search could add or remove atoms at the chemical potentials given, as if from a reservoir, and the interface energy includes what that gained; had the two crystals been their only source, with pure elements left over, the same cells would give 0.91 J/m², or less if those elements reacted in turn", "the calculated gap is 0.2 to 0.4 eV narrower than the measured one"]}, "run_times": ["structure search with the learned potential PET-MAD, 4 runs (92 to 136 atoms): 342 to 448 s each on 16 vCPUs (Intel Xeon).", "r²SCAN relaxation in our DFT code, 2 runs (98 to 136 atoms): 289 to 404 s each on 16 vCPUs (AMD EPYC, Intel Xeon).", "r²SCAN single point in our DFT code (98 atoms): 1,374 s on 16 vCPUs (Intel Xeon).", "r²SCAN single point in our DFT code (136 atoms): 210 s on 16 vCPUs (AMD EPYC)."]}